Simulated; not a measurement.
{"formula": "BaMg5Pt2", "space_group": "Immm", "property": "relaxed structure and formation energy", "method": {"name": "r²SCAN", "program": "our DFT code", "known_error": "On alloys and other crystals with few anions or none in our tests, it missed measured formation enthalpies by 0.05 eV per atom and volumes by 1.5% on average. Its competing phases and elements may have used any of our builds. Put on one zero, their energies agreed within 0.13 meV per atom in nine of ten, but about one magnetic run in fifty ended in another state."}, "notes": ["A learned potential took the relaxation's first steps, and DFT finished it. No distortion of lower symmetry was looked for, except any that an order of spins or orbitals brings, so the crystal may be unstable against one.", "The values with spin–orbit coupling rest on a further run, with no atom moved. All the others leave it out. In our tests on six compounds, our DFT code and VASP differed by 0.01 eV per atom on average in the coupling's effect on the formation energy.", "The hull is built from a list of measured and predicted phases of these elements, in the same method. Most of those were relaxed by a learned potential and then loosely by DFT, which in a few left the potential's cell as it was.", "In our tests the cohesive energies of 22 transition metals missed by 0.4 eV per atom on average, and a compound carries its elements' errors in proportion.", "The states at the Fermi level are averaged over about 0.1 eV.", "A label such as Mg1 counts that element's sites, in the structure's order.", "The formation energy is relative to bcc Ba, hcp Mg and fcc Pt.", "Our list of phases has no other structure of this formula, so none was compared."], "structure": {"cell": {"a": 4.36, "b": 8.147, "c": 10.609}, "sites": [["Ba", "2a", 0, 0, 0], ["Mg", "2d", 0.5, 0, 0.5], ["Mg", "8l", 0, 0.1826, 0.3294], ["Pt", "4j", 0.5, 0, 0.2558]], "relaxed_in": "r²SCAN", "before_relaxation": {"source": "a calculated one from the Alexandria database", "space_group": "Immm", "cell": {"a": 4.361, "b": 8.199, "c": 10.709}, "sites": [["Ba", "2a", 0, 0, 0], ["Mg", "2d", 0.5, 0, 0.5], ["Mg", "8l", 0, 0.1837, 0.331], ["Pt", "4j", 0.5, 0, 0.2558]]}}, "values": {"formation_energy_eV_per_atom": -0.611, "energy_above_hull_meV_per_atom": 8, "cohesive_energy_eV_per_atom": 3.35, "band_gap_eV": 0.0, "states_at_fermi_level_per_eV_per_atom": 0.56, "unenhanced_sommerfeld_coefficient_mJ_per_K2_per_mol_of_atoms": 1.31, "density_g_per_cm3": 5.72, "volume_Å3_per_atom": 23.55, "magnetic_order": "none", "formation_energy_with_spin_orbit_eV_per_atom": -0.593, "band_gap_with_spin_orbit_eV": 0.0, "states_at_fermi_level_with_spin_orbit_per_eV_per_atom": 0.54, "dimensions_of_bonding": 3, "is_polar": false, "nearest_neighbours_Å": {"Mg–Pt": 2.59, "Ba–Pt": 3.48}, "neighbours": {"Ba": "4 Pt at 3.48 Å, 14 Mg (4 at 3.80, 8 at 3.84 and 2 at 4.07 Å) and 2 Ba at 4.36 Å", "Mg1": "2 Pt at 2.59 Å (180° apart), 8 Mg at 3.20 Å and 2 Ba at 4.07 Å", "Mg2": "3 Pt (1 at 2.74 and 2 at 2.75 Å), 5 Mg (2 at 2.97, 1 at 2.98 and 2 at 3.20 Å) and 3 Ba (1 at 3.80 and 2 at 3.84 Å) [1 more Mg at 3.62 Å]", "Pt": "7 Mg (1 at 2.59, 2 at 2.74 and 4 at 2.75 Å) and 2 Ba at 3.48 Å"}, "lowest_mixture_of_other_formulas": [{"formula": "Mg3Pt", "space_group": "P6_3cm", "share_of_atoms": 0.5, "formation_energy_eV_per_atom": -0.62, "structure_is_from": "the Materials Project"}, {"formula": "BaMg2Pt", "space_group": "Cmcm", "share_of_atoms": 0.5, "formation_energy_eV_per_atom": -0.619, "structure_is_from": "OQMD"}], "energy_above_that_mixture_meV_per_atom": 8}, "notes_on_the_results": {"notes": ["The relaxed crystal is itself among the listed phases, one from Alexandria.", "No moments survive from a start with parallel spins."]}, "run_times": {"relaxation_and_ground_state": ["The learned potential PET-MAD, first guess at the structure, which DFT may not use (8 atoms): 13 s on 4 vCPUs (AMD EPYC).", "Our DFT code, r²SCAN single point, 4 runs (8 atoms): from 10 s (192 k-points, light settings) to 20 s (540 k-points) on 4 vCPUs (AMD EPYC), summing to 59 s.", "Our DFT code, r²SCAN relaxation (8 atoms, 288 k-points, 5 steps): 12 s on 16 vCPUs (AMD EPYC).", "Our DFT code, r²SCAN single point with band energies (8 atoms, 288 k-points, bands at 192 k-points): 14 s on 16 vCPUs (AMD EPYC).", "Our DFT code, r²SCAN single point with density of states (8 atoms, 135 k-points, 1,080-point k-mesh for the density of states): 10 s on 16 vCPUs (AMD EPYC).", "Our DFT code, r²SCAN+SOC single point with density of states (8 atoms, 135 k-points, 1,080-point k-mesh for the density of states): 19 s on 16 vCPUs (AMD EPYC).", "Together these used 19 vCPU-minutes."]}}